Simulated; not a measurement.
{"material": "Ruddlesden–Popper Sr₂TiO₄ with 2 Zr for Ti in 4 formula units, in the lowest arrangement found, stress-free", "wanted": "its permittivity, soft modes and gap, as a capacitor's dielectric", "series": ["Ruddlesden–Popper Sr₂TiO₄ with n times 1 Zr for Ti, in the lowest arrangement found, stress-free: the share changes", "Ruddlesden–Popper Sr₂TiO₄ with 2 M for Ti in 4 formula units, in the lowest arrangement found, stress-free: M changes"], "method": "Plane-wave PAW DFT in VASP 6.6.1 (a patched build, r10), at 0 K and without spin, in a neutral periodic cell, Sr₈Ti₂Zr₂O₁₆. It has a cutoff of 600 eV, mostly the GW potentials, a correction for Pulay stress, and 8 k-points, moved a quarter of a step off Γ. The learned potential PET-MAD relaxed all 2 distinct arrangements of the added and missing atoms. It then searched for distortions from 35 shaken starts, and PBEsol relaxed its lowest 2 minima and went on from the lowest. Each functional relaxed the atoms and the lattice itself, and went on downhill wherever a vibration at Γ was unstable, alone or with a strain, whose stiffness was taken from the learned potential. So only distortions with this cell's period were tried. Force constants are by central differences: along all 81 directions in PBEsol, and along the soft and polar ones (19 in r²SCAN+rVV10 and 16 in the LDA) in the others, with PBEsol's between the rest. Optical permittivities and Born charges are by perturbation theory, which VASP doesn't have for meta-GGAs. So each permittivity that is labelled r²SCAN+rVV10 has that functional's structure and forces, but PBEsol's optical part and Born charges on that structure. For fields of 1 MV/cm, the atoms are relaxed at fixed strain under the field's forces on their zero-field Born charges, with the symmetry that the field leaves. Gaps are on a finer mesh through Γ. A hybrid's is for the r²SCAN+rVV10 structure, as PBEsol's gap there plus the hybrid's change from it on a coarse mesh. The dielectric-dependent hybrid is PBE0 with its share of exact exchange set to 1 over PBEsol's mean optical permittivity there.", "definitions": "Permittivities are relative and at fixed strain, for one domain with classical ions at 0 K, and have no part from moving walls, hopping defects or carriers. a, b and c are the conventional axes of the ideal Ruddlesden–Popper structure, as this cell deforms them. Where it shears them, values along a, b and c are along the three perpendicular directions that lie nearest to them. A mean is a third of the trace. A numerical range is for every force constant being 0.1 eV/Å² stiffer or softer, and a permittivity is given as over a value where a direction that carries a dipole is too flat to resolve. The permittivity between two fields is the change in electric displacement over the change in field, each applied to the relaxed cell. An axis's soft mode is the lowest transverse vibration that gives at least a tenth of the ions' permittivity along it, or else the one that gives most. Where several give about a tenth, a slight change in the forces can change which that is. A negative frequency is an imaginary one. A polar distortion is one that allows a polarisation which the ions on their ideal sites wouldn't, and may be only a dopant's off-centring. Shifts are from the nearest ideal sites, less the anions' mean shift. Their polarisation has no part from the electrons, and includes that of the atoms that move around a dopant or vacancy, which isn't ferroelectricity. Space groups hold within 0.012 Å, and coordinations are Hoppe's effective ones. A cell's framework is the bonds of the cations on Ti's sites, up to 1.3 times each one's mean length. The cell counts as its phase while it keeps most of the ideal framework's bonds, gains few others, and keeps roughly its shape, so it may be tilted, distorted, or rebuilt around a dopant.", "known_errors": ["Against measurements, where the first method is judged by marks that were set beforehand. In these checks alone, a cell with any polar distortion counts as having a 1/ε of 0, since none of the measured crystals is ferroelectric.", "1/ε of titanates and KTaO₃ at room temperature, in r²SCAN+rVV10, PBEsol and the LDA: 5 values are off by a mean 46%, 61% and 32%, or with signs −43%, −61% and −12% (mark 20%). That misses. Scored again afterwards, with each polar cell's own permittivity: 5 values are off by a mean 36%, 42% and 32%, or with signs −33%, −41% and −12%.", "1/ε of rutile, titanates and BaZrO₃ under 50 K, in r²SCAN+rVV10, PBEsol and the LDA: 6 values are off by a mean 32%, 49% and 31%, or with signs −27%, −49% and −2.7% (mark 20%). That misses.", "1/ε between undoped oxides or their axes, in r²SCAN+rVV10, PBEsol and the LDA: 20 changes are off by 23%, 24% and 26% of their mean size (mark 50%); the sign is right in 20, 20 and 20 of 20 (mark 80%). That passes. Scored again afterwards, with each polar cell's own permittivity: 20 changes are off by 24%, 26% and 26% of their mean size; the sign is right in 20, 19 and 20 of 20.", "1/ε with doping or alloying, in rutile, perovskites and MgO, where Al in rutile has only a sign, in r²SCAN+rVV10, PBEsol and the LDA: 7 changes are off by 132%, 122% and 136% of their mean size (mark 50%); the sign is right in 8, 5 and 7 of 10 (mark 80%). That misses. Scored again afterwards, with each polar cell's own permittivity: 7 changes are off by 62%, 72% and 63% of their mean size; the sign is right in 8, 6 and 7 of 10.", "Whether a crystal, alloy or strained film is ferroelectric when cold, in r²SCAN+rVV10, PBEsol and the LDA: it's right in 17, 15 and 17 of 19 (mark 80%). That passes.", "SrTiO₃'s permittivity between ±1 MV/cm at room temperature, from a fit that is probably extrapolated, and which of two directions in rutile a field lowers more, in r²SCAN+rVV10, PBEsol and the LDA: 1 value is off by 39%, 54% and 17%, or with signs 39%, 54% and 17% (mark 30%); the sign is right in 1, 1 and 1 of 1 (mark 100%). That misses.", "Undoped oxides' soft modes at room temperature, in r²SCAN+rVV10, PBEsol and the LDA: 11 values are off by a mean 17%, 27% and 15%, or with signs −14%, −27% and −9% (mark 15%). That misses.", "Undoped oxides' lattice constants at room temperature, in r²SCAN+rVV10, PBEsol and the LDA: 12 values are off by a mean 0.2%, 0.3% and 1.2%, or with signs −0.2%, −0.3% and −1.2% (mark 0.5%). That passes.", "Undoped oxides' optical permittivity, which for the first method is PBEsol's on its structure, in r²SCAN+rVV10, PBEsol and the LDA: 7 values are off by a mean 15%, 16% and 15%, or with signs 15%, 16% and 15% (mark 10%). That misses.", "Undoped oxides' gaps, mostly optical ones, in HSE06, the dielectric-dependent hybrid, r²SCAN+rVV10, PBEsol and the LDA: 18 values are off by a mean 8%, 6%, 29%, 42% and 40%, or with signs −2.6%, 3.0%, −29%, −42% and −40% (mark 10%); 11 changes are off by 38%, 20%, 38%, 48% and 43% of their mean size (mark 50%); the sign is right in 10, 11, 10, 9 and 10 of 11 (mark 80%). That passes.", "A ferroelectric cell's permittivity is that of one frozen domain. So a dopant or strain that makes it more polar can lower it here, and yet raise it at room temperature, by bringing the Curie point nearer. No such permittivity has a check against measurements.", "A finer k-mesh moved a soft mode's force constant by up to 0.1 eV/Å² in rutile, anatase and SrTiO₃, which is about 3% of a permittivity of 100, and 30% of one of 1,000. Equivalent axes can differ by as much. Four cases were repeated whole on finer meshes, which moved their gaps by under 1%.", "In the first 63 repeats in Quantum ESPRESSO, with other potentials, PBEsol's 1/ε differed by a median 3%. Soft crystals differed more: KTaO₃'s permittivity was about 330 here and 2,500 there, and BaO's 109 and 75.", "A doped cell is one arrangement, and not an average over them. So the arrangement, and the cell's shape, can decide the sign of a change, and of a trend with the share.", "The learned potential slightly favours polar forms. Of the first 135 cells that were searched again from another seed, two ended lower, by 1 and 4 meV per formula unit. "], "static_permittivity_along_a_b_c": {"r²SCAN+rVV10": [39.9, 39.9, 18.1], "PBEsol": [41.6, 41.6, 18.6], "LDA": [36.1, 36.1, 17.4]}, "mean_static_permittivity": {"r²SCAN+rVV10": 32.6, "PBEsol": 33.9, "LDA": 29.9}, "optical_permittivity_along_a_b_c": {"PBEsol on the r²SCAN+rVV10 structure": [4.62, 4.62, 4.55], "PBEsol": [4.61, 4.61, 4.52], "LDA": [4.62, 4.62, 4.53]}, "along b (the most polarisable axis in PBEsol)": {"static_permittivity's_numerical_range": {"r²SCAN+rVV10": [38.6, 41.2], "PBEsol": [40.3, 42.9], "LDA": [35.2, 37.1]}, "permittivity_between_fields_of_±1_MV_per_cm": {"r²SCAN+rVV10": 39.7, "PBEsol": 41.1, "LDA": 36.2}, "polarisation_gained_in_each_field_uC_per_cm2": {"r²SCAN+rVV10": [3.43, 3.43], "PBEsol": [3.55, 3.55], "LDA": [3.12, 3.12]}, "energy_stored_in_each_field_J_per_cm3": {"r²SCAN+rVV10": [1.71, 1.71], "PBEsol": [1.77, 1.77], "LDA": [1.56, 1.56]}}, "soft_mode_along_a_b_c_per_cm": {"r²SCAN+rVV10": [137, 137, 201], "PBEsol": [140, 140, 192], "LDA": [148, 148, 202]}, "its_share_of_the_ions'_permittivity": {"r²SCAN+rVV10": [0.23, 0.23, 0.19], "PBEsol": [0.16, 0.16, 0.23], "LDA": [0.13, 0.13, 0.2]}, "the_cell's_lowest_and_highest_optical_vibration_per_cm": {"PBEsol": [65, 801]}, "gap_eV": {"r²SCAN+rVV10": 3.0, "PBEsol": 2.58, "LDA": 2.58, "HSE06": 4.12, "dielectric-dependent hybrid": 4.57}, "dielectric-dependent_hybrid's_share_of_exact_exchange": 0.218, "space_group": {"r²SCAN+rVV10": "P2_1/c", "PBEsol": "P2_1/c", "LDA": "P2_1/c"}, "a_b_c_A": {"r²SCAN+rVV10": [3.997, 3.997, 12.598], "PBEsol": [4.004, 4.004, 12.483], "LDA": [3.968, 3.968, 12.357]}, "angles_deg": {"r²SCAN+rVV10": [90.0, 90.0, 89.9], "PBEsol": [90.0, 90.0, 90.0], "LDA": [90.0, 90.0, 90.0]}, "volume_per_formula_unit_A3": {"r²SCAN+rVV10": 100.63, "PBEsol": 100.05, "LDA": 97.27}, "mean_polar_shift_of_Ti_along_a_b_c_A": {"r²SCAN+rVV10": [0.0, 0.0, 0.0], "PBEsol": [0.0, 0.0, 0.0], "LDA": [0.0, 0.0, 0.0]}, "mean_angle_at_the_anions_that_join_octahedra_deg": {"r²SCAN+rVV10": 174.9, "PBEsol": 173.3, "LDA": 173.1}, "what_explains_them_in_r²SCAN+rVV10": {"by_element": {"Sr": {"mean_bond_A": 2.672, "shortest_bond_A": 2.4, "coordination": 7.8, "largest_shift_A": 0.09, "mean_PBEsol_born_charge_along_a_b_c_e": [2.36, 2.36, 2.71]}, "Zr": {"mean_bond_A": 2.072, "shortest_bond_A": 2.058, "coordination": 6.0, "largest_shift_A": 0.0, "mean_PBEsol_born_charge_along_a_b_c_e": [6.37, 6.37, 4.95]}, "Ti": {"mean_bond_A": 1.959, "shortest_bond_A": 1.939, "coordination": 6.0, "largest_shift_A": 0.0, "mean_PBEsol_born_charge_along_a_b_c_e": [6.4, 6.4, 5.34]}, "O": {"largest_shift_A": 0.24, "mean_PBEsol_born_charge_along_a_b_c_e": [-2.78, -2.78, -2.64]}}, "framework's_bonds": {"ideal": 24, "lost": 0, "new": 0}, "valence_edge": {"over_the_mean_potential_at_the_oxygen_cores_eV": 121.68, "elements'_shares": {"O": 0.96}}, "conduction_edge": {"over_the_mean_potential_at_the_oxygen_cores_eV": 124.68, "elements'_shares": {"Ti": 0.72, "Zr": 0.2, "Sr": 0.05}}}, "changes": {"from": "Ruddlesden–Popper Sr₂TiO₄, stress-free", "1000 over the mean static permittivity": {"r²SCAN+rVV10": 11.9, "PBEsol": 14.1, "LDA": 14.0, "methods_agree_on_the_sign": "yes"}, "the permittivity between fields of ±1 MV/cm along the most polarisable axis": {"r²SCAN+rVV10": -27.7, "PBEsol": -41.0, "LDA": -29.6, "methods_agree_on_the_sign": "yes"}, "the gap, in eV": {"r²SCAN+rVV10": 0.57, "PBEsol": 0.58, "LDA": 0.59, "HSE06": 0.57, "dielectric-dependent hybrid": 0.75, "methods_agree_on_the_sign": "yes"}}, "r²SCAN+rVV10_structure": {"cell_A": [[3.999, 3.999, 0.0], [3.995, -3.995, -0.001], [0.002, -0.002, -12.598]], "fractional_positions": {"Sr": "0.9934 0.5073 0.1451; 0.0066 0.4927 0.8549; 0.5074 0.9939 0.1481; 0.4926 0.0061 0.8519; 0.9926 0.9939 0.6481; 0.0074 0.0061 0.3519; 0.5066 0.5073 0.6451; 0.4934 0.4927 0.3549", "Zr": "0.0000 0.5000 0.5000; 0.5000 0.5000 0.0000", "Ti": "0.5000 0.0000 0.5000; 0.0000 0.0000 0.0000", "O": "0.9740 0.5247 0.6655; 0.0260 0.4753 0.3345; 0.2568 0.2422 0.5138; 0.9772 0.9779 0.1576; 0.0228 0.0221 0.8424; 0.5228 0.9779 0.6576; 0.4772 0.0221 0.3424; 0.2432 0.2422 0.0138; 0.2574 0.7574 0.5003; 0.2426 0.7574 0.0003; 0.7426 0.2426 0.4997; 0.7432 0.7578 0.4862; 0.5260 0.5247 0.1655; 0.4740 0.4753 0.8345; 0.7568 0.7578 0.9862; 0.7574 0.2426 0.9997"}}, "run_times": ["a search with the learned potential PET-MAD (28 atoms): 171 s on 16 vCPUs (Intel Xeon).", "PBEsol relaxation in VASP, 3 runs (28 atoms): 191 to 361 s each on 16 vCPUs (AMD EPYC).", "PBEsol forces on displaced atoms in VASP, 3 runs (28 atoms): 1,046 to 1,739 s each on 16 vCPUs (AMD EPYC).", "r²SCAN+rVV10 relaxation in VASP (28 atoms): 1,064 s on 16 vCPUs (AMD EPYC).", "PBEsol permittivity and Born charges by perturbation theory in VASP, 2 runs (28 atoms): 1,173 to 1,259 s each on 16 vCPUs (AMD EPYC).", "r²SCAN+rVV10 forces on displaced atoms in VASP, 6 runs (28 atoms): 518 to 1,442 s each on 16 vCPUs (AMD EPYC, Intel Xeon).", "r²SCAN+rVV10 relaxation under constant forces in VASP (28 atoms): 1,198 s on 16 vCPUs (AMD EPYC).", "r²SCAN+rVV10 levels on a fine mesh in VASP (28 atoms): 623 s on 16 vCPUs (AMD EPYC).", "PBEsol relaxation under constant forces in VASP (28 atoms): 186 s on 16 vCPUs (Intel Xeon).", "PBEsol levels on a fine mesh in VASP, 2 runs (28 atoms): 182 to 289 s each on 16 vCPUs (AMD EPYC).", "LDA relaxation in VASP (28 atoms): 466 s on 16 vCPUs (AMD EPYC).", "LDA forces on displaced atoms in VASP, 2 runs (28 atoms): 362 to 1,909 s each on 16 vCPUs (AMD EPYC).", "LDA permittivity and Born charges by perturbation theory in VASP (28 atoms): 750 s on 16 vCPUs (AMD EPYC).", "LDA relaxation under constant forces in VASP (28 atoms): 205 s on 16 vCPUs (AMD EPYC).", "LDA levels on a fine mesh in VASP (28 atoms): 228 s on 16 vCPUs (AMD EPYC).", "HSE06 single point in VASP (28 atoms): 1,129 s on 32 vCPUs (AMD EPYC).", "dielectric-dependent hybrid single point in VASP (28 atoms): 1,016 s on 32 vCPUs (AMD EPYC)."]}